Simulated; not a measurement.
{"formula": "Ir2FeSi", "space_group": "P4/mmm", "property": "magnetic ground state among collinear orders", "method": {"name": "r²SCAN", "program": "dft", "known_error": "On metals of V to Ni other than oxides and halides in our tests, it told rightly whether a magnet has a net moment or is an antiferromagnet in 82 of 96, made strong magnets' net moments 14% too large on average, and gave moments to 13 of 22 that have no magnetic order. Its competing phases and elements may have used any of our builds. Put on one zero, their energies agreed within 0.13 meV per atom in nine of ten, but about one magnetic run in fifty ended in another state."}, "notes": ["The moments are spins alone, and a site's is that within a sphere whose radius is about 0.4 of its atom's shortest bond.", "The values with spin–orbit coupling rest on a further run, with no atom moved and the spins started along c. All the others leave it out.", "r²SCAN puts the magnetic metals Cr, Fe and Co too low in energy beside many of their compounds, so one that has been made can seem unstable, most of all where that element is among its competing phases.", "Plain r²SCAN's moments in the antiferromagnetic metals that we tested were about right where the measured ones are large, but 1 to 2 μB too high where those are about 2 μB or less. Plain r²SCAN also gives moments, small or large, to many metals that have no magnetic order."], "caution": "Some of these results are doubtful; see the notes after them.", "structure": {"cell": {"a": 2.826, "c": 6.644}, "sites": [["Ir", "2g", 0, 0, 0.2809], ["Fe", "1c", 0.5, 0.5, 0], ["Si", "1d", 0.5, 0.5, 0.5]], "relaxed_in": "r²SCAN", "starting_structure": "a calculated one from the Alexandria database"}, "values": {"magnetic_order": "antiferromagnetic", "kind_of_order_is_decided_in_this_method": true, "net_moment_μB_per_formula_unit": 0.0, "site_moments_μB": {"Ir": [0.17, -0.17], "Fe": [3.33, -3.33]}, "with_spin_orbit": {"sizes_of_spin_moments_μB": {"Ir": 0.17, "Fe": 3.32}}, "without_it_on_the_same_k_points": {"sizes_of_spin_moments_μB": {"Ir": 0.17, "Fe": 3.33}}, "list_of_orders": [{"order": "the ground state's order (spins opposed in none of the Fe–Fe pairs at 2.82 Å, none at 3.99 Å and all at 6.65 Å)", "energy_meV_per_magnetic_atom": -14.9}, {"order": "spins opposed in none of the Fe–Fe pairs at 2.82 Å, none at 3.99 Å and half at 6.65 Å", "energy_meV_per_magnetic_atom": -6.5}, {"order": "parallel spins", "energy_meV_per_magnetic_atom": 0}, {"order": "spins opposed in all of the Fe–Fe pairs at 2.82 Å, none at 3.99 Å and all at 6.65 Å", "energy_meV_per_magnetic_atom": 95}]}, "ground_state": {"method": "r²SCAN", "program": "dft", "energy_above_hull_meV_per_atom": 77}, "notes_on_the_results": {"notes": ["By their coarse meshes of k-points, the list's energies can be several meV off.", "Spins are parallel out to 6.32 Å, and opposed in all of the Fe–Fe pairs at 6.64 Å and in all at 7.22 Å. The spins form alternating (001) layers, 6.6 Å apart.", "This is the lowest state found from nine collinear starts. The list's distances and energies, per Fe, are from rougher runs with fewer k-points, on the structure relaxed from parallel spins. With the two compared states relaxed and with the full k-points, this state lies 17.5 meV per Fe below parallel spins. The list leaves out further states, from +111 up."]}}